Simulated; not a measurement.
{"formula": "TiNbVAl", "space_group": "F-43m", "property": "magnetic ordering temperature, exchange couplings and magnons", "method": {"name": "r²SCAN linear response, with a classical Monte Carlo", "program": "The DFT code and UppASD 6.0.2"}, "notes": ["The spins are turned slightly, with all the electrons free to relax, and the energy is mapped on E = −Σ J e·e over pairs of unit vectors, so a positive J favours parallel spins.", "The response is on a k-mesh of 1,331 points, with 52 empty bands and a smearing of 0.1 eV.", "The Curie–Weiss temperature is much rougher than an ordering temperature, and can have the wrong sign where couplings compete.", "A coupling's neighbours are the number of such pairs that an atom of its first site has, on average.", "The remaining notes are on the crystal's structure and ground state.", "r²SCAN can give a metal moments that are too large, or that the real one lacks, and can choose the wrong order."], "caution": "Some of these results are doubtful; see the notes after them.", "structure": {"cell": {"a": 6.383}, "sites": [["Ti", "4a", 0, 0, 0], ["Nb", "4c", 0.25, 0.25, 0.25], ["V", "4b", 0.5, 0.5, 0.5], ["Al", "4d", 0.75, 0.75, 0.75]], "relaxed_in": "r²SCAN", "starting_structure": "a calculated one from the Alexandria database"}, "values": {"curie_temperature_K": 2240, "mean_field_temperature_K": 2640, "curie_weiss_temperature_K": 2640, "model_keeps_the_order": true, "magnon_bandwidth_meV": 828, "mean_spins_within_spheres_μB": {"V": 2.1}, "chief_couplings": [{"pair": "V–V", "distance_Å": 4.51, "neighbours": 12, "J_meV": 48.8}, {"pair": "V–V", "distance_Å": 6.38, "neighbours": 6, "J_meV": 3.8}, {"pair": "V–V", "distance_Å": 7.82, "neighbours": 24, "J_meV": 2.0}, {"pair": "V–V", "distance_Å": 9.03, "neighbours": 12, "J_meV": 3.6}]}, "ground_state": {"method": "r²SCAN", "program": "dft", "energy_above_hull_meV_per_atom": 34, "magnetic_order": "ferrimagnetic"}, "notes_on_the_results": {"notes": ["Its ordering temperature is far above any that has been measured, so it is probably much too high.", "In this calculation it is a metal. The moments on Ti (0.81 μB) and Nb (0.38 μB) count as induced, and not as spins.", "All of one atom's couplings add up to: V +684 meV. The model fades them out between 7 and 14 Å, and each sum is of the faded ones, though the chief couplings are given whole.", "In the model this order is stable against every small turn, so no spiral, canting or other order lies lower.", "The magnons are from linear spin-wave theory without anisotropy, and the stiffness D of ħω = Dq² is 5960 meV Å². That is an exchange stiffness A of 37 pJ/m. The stiffness is for the crystal's own net moment, which is 0.48 times the sum of the model's spins. With the two so far apart, neither stiffness is given as a value. The higher magnons would be broadened by the electrons' spin flips."]}, "run_times": {"this_property": ["r²SCAN single point (4 atoms, 6×6×6 k-mesh, spin-polarised, light settings): 6 s on 4 vCPUs (AMD EPYC).", "r²SCAN single point with exchange couplings (4 atoms, 11×11×11 k-mesh, spin-polarised): 2.3 min on 4 vCPUs (AMD EPYC).", "UppASD, classical Heisenberg Monte Carlo temperature scan with the model's ground state and spin waves (1 spin and 88 couplings per cell, supercells of some thousands of spins): 28 s on 16 vCPUs (AMD EPYC).", "Together these used 17 vCPU-minutes."]}}